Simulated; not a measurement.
{"conductor": "NiSi (MnP type)", "space_group": "Pnma", "boundary": "(011) twin boundary", "disorientation_deg": 62, "guest": "Ti in place of Si", "series": ["The resistance that guests add to the (011) twin boundary of NiSi (MnP type)", "The resistance that Ti adds to conductors' grain boundaries"], "method": "Landauer transmission at zero bias between two semi-infinite perfect crystals, from plane-wave PAW DFT in our DFT code, in r²SCAN, PBEsol and LAK (the meta-GGA of Lebeda, Aschebrock and Kümmel), all on one structure. The junction's potential comes from a slab of 140 atoms, with about 15 Å or more of each crystal, k-points that span 38 Å or more, a Gaussian smearing of 0.1 eV and no search for lower electronic states. Each crystal's potential comes from a bulk run of its own. The plane waves fade out smoothly around 480 eV in r²SCAN, 360 eV in PBEsol and 570 eV in LAK. The conductance per area, G, is averaged over the electrons' energies at 300 K, with the atoms at rest, and is summed over 743 inequivalent k-points in r²SCAN, which the program refined. With G₁ and G₂ the perfect crystals' ballistic conductances, the specific resistance is 1/G − (1/G₁ + 1/G₂)/2, a formula that takes the arriving electrons' directions to be randomised. 1 fΩ m² is 10⁻¹⁵ Ω m². Those sizes and methods are of the cell with 3.01 guests per nm². The clean boundary has the same cutoffs, in its own repeat.", "structure_found_by": "The clean boundary is flat, ordered and at 0 K. 854 trials on interatomic potentials, ranked by the learned potential PET-MAD, proposed its forms, at the crystal's own composition. r²SCAN relaxed the best in a periodic bicrystal, whose boundaries are about 14 Å apart, and this is the lowest that ended soundly, or the simplest that ties with it. It was then set between two perfect crystals at r²SCAN's lattice, which were held at the offset of that bicrystal's grains, and r²SCAN relaxed the 20 Å between them again, in a slab with about 7 Å or more of each. At 1.51 guests per nm², a learned potential proposed the guest's sites, r²SCAN relaxed 3 of them, and the lowest sound one was taken. Each denser cell starts from that site in a smaller repeat, with no new search, so it needn't be the lowest form at its coverage, and whether it would form wasn't calculated. Every cell was relaxed as a bicrystal with guests at one of its two boundaries, whose grains could part and slide, and then between perfect crystals as the clean one was. The guests are an ordered array, and not a random one. The dilute guest had no moment over 0.1 μB, so no cell has spin.", "tests": "On 15 ordered grain boundaries in 11 conductors, 25 Å of each crystal in the slab changed the resistance by at most 0.5%. Relaxing a region about 10 Å thicker around each of those boundaries changed its resistance by at most 2%. As a second code, SIESTA with TBtrans repeated 200 of our smaller ordered boundaries in PBEsol, on the same structures and by the same formula. Of those, 95 had a guest, and 183 were drawn at random. It gave no result on 2 more. Our DFT code's whole resistance differed from SIESTA's by a median 1.3%, and by at most 20%. In seven null tests, in which the guest was the host's own atom in a shaken supercell, the resistance came within 1.5% of the clean boundary's, and our margin for a real change is twice that. Without the refined run, what the guests add in the main method moved by a median 0.2% of the clean boundary's resistance, and by at most 3%, in 51 cells of 19 cases. A null test at copper's coherent twin was then 3.6% off, so without that run the margin is 7% at a boundary that reflects under a tenth.", "lab_check": "We found no usable measurement of what a known amount of an impurity adds to a boundary's resistance. On elemental metals' clean boundaries this method missed its lab check, as in earlier studies, since real polycrystals resisted up to several times as much.", "the_dilute_site": {"about": "In r²SCAN, PBEsol and RPBE, on r²SCAN's structures, scaled to each method's lattice, at a fixed length and at 0 K. A negative energy favours the boundary over the guest's lowest such site in the bulk. In 20 tests, twice the area moved such an energy by about 0.04 eV on average (3 to 6% of the mean size), and by 0.2 eV at most. The lab check above isn't of these energies.", "sort": "in place of Si", "distance_from_the_boundary's_plane_A": 1.07, "segregation_energy_eV": {"r²SCAN": 0.05, "PBEsol": 0.07, "RPBE": 0.05}}, "by_coverage": [{"guests_per_nm2": 1.51, "guests'_spacing_along_their_rows_and_between_those_A": [8.3, 8.0], "doubts": ["Some of these results are doubtful; see the notes after them."], "results": {"r²SCAN": {"specific_resistance_fOhm_m2": 1.9, "conductance_per_fOhm_m2": 0.2719, "perfect_crystal's_ballistic_conductance_per_fOhm_m2": 0.563, "percent_of_channels_reflected": 51.7, "program's_estimate_of_the_k_sum's_error_in_the_conductance_percent": 0.7}, "PBEsol": {"specific_resistance_fOhm_m2": 1.84, "conductance_per_fOhm_m2": 0.2781, "perfect_crystal's_ballistic_conductance_per_fOhm_m2": 0.57, "percent_of_channels_reflected": 51.2, "program's_estimate_of_the_k_sum's_error_in_the_conductance_percent": 0.7}, "LAK": {"specific_resistance_fOhm_m2": 1.93, "conductance_per_fOhm_m2": 0.2689, "perfect_crystal's_ballistic_conductance_per_fOhm_m2": 0.559, "percent_of_channels_reflected": 51.9, "program's_estimate_of_the_k_sum's_error_in_the_conductance_percent": 0.7}}, "clean_boundary's_specific_resistance_fOhm_m2": {"r²SCAN": 1.84, "PBEsol": 1.78, "LAK": 1.89}, "added_resistance_fOhm_m2": {"r²SCAN": 0.06, "PBEsol": 0.06, "LAK": 0.05}, "added_as_percent_of_the_clean": {"r²SCAN": 3, "PBEsol": 3, "LAK": 2}, "agreement": "The change is within our margin of 3% in some of the methods.", "in_r²SCAN": {"guest's_neighbours_within_1.25_times_its_shortest_bonds_A": {"Ni": [2.37, 2.41, 2.46, 2.52, 2.55, 2.57], "Si": [2.7, 2.77, 2.91]}, "widening_over_the_clean_boundary_A": 0.1, "grains'_slide_from_the_start_A": 0.25, "largest_change_in_a_distance_under_3.5_A_from_the_start_A": 0.12, "guest's_Bader_charge_e": 1.46}, "notes_on_the_results": {"doubts": ["In r²SCAN and PBEsol and LAK this cell or the clean one lacks the second, refined self-consistent run, so their difference is less sure."]}}, {"guests_per_nm2": 3.01, "guests'_spacing_along_their_rows_and_between_those_A": [5.1, 6.5], "doubts": ["Some of these results are doubtful; see the notes after them."], "results": {"r²SCAN": {"specific_resistance_fOhm_m2": 2.58, "conductance_per_fOhm_m2": 0.2294, "perfect_crystal's_ballistic_conductance_per_fOhm_m2": 0.563, "percent_of_channels_reflected": 59.3, "program's_estimate_of_the_k_sum's_error_in_the_conductance_percent": 0.7}, "PBEsol": {"specific_resistance_fOhm_m2": 2.48, "conductance_per_fOhm_m2": 0.236, "perfect_crystal's_ballistic_conductance_per_fOhm_m2": 0.57, "percent_of_channels_reflected": 58.6, "program's_estimate_of_the_k_sum's_error_in_the_conductance_percent": 0.7}, "LAK": {"specific_resistance_fOhm_m2": 2.66, "conductance_per_fOhm_m2": 0.225, "perfect_crystal's_ballistic_conductance_per_fOhm_m2": 0.56, "percent_of_channels_reflected": 59.8, "program's_estimate_of_the_k_sum's_error_in_the_conductance_percent": 0.7}}, "clean_boundary's_specific_resistance_fOhm_m2": {"r²SCAN": 1.84, "PBEsol": 1.78, "LAK": 1.89}, "added_resistance_fOhm_m2": {"r²SCAN": 0.75, "PBEsol": 0.7, "LAK": 0.77}, "added_as_percent_of_the_clean": {"r²SCAN": 41, "PBEsol": 39, "LAK": 41}, "agreement": "All 3 methods with a value have it raise the resistance, by 39% to 41%.", "in_r²SCAN": {"guest's_neighbours_within_1.25_times_its_shortest_bonds_A": {"Ni": [2.42, 2.51, 2.52, 2.54, 2.57, 2.63, 2.91], "Si": [2.73, 2.85, 2.86, 2.95, 2.95, 3.04]}, "widening_over_the_clean_boundary_A": 0.19, "grains'_slide_from_the_start_A": 0.92, "largest_change_in_a_distance_under_3.5_A_from_the_start_A": 0.53, "guest's_Bader_charge_e": 1.46}, "notes_on_the_results": {"doubts": ["From its start at the searched site the grains slid by 0.9 Å, and neighbours' distances changed by up to 0.5 Å. So the boundary has changed its form, and the added resistance includes that.", "In r²SCAN and PBEsol and LAK this cell or the clean one lacks the second, refined self-consistent run, so their difference is less sure."]}}], "the_boundary": {"about": "In r²SCAN, for the clean boundary in the periodic bicrystal. A bond joins unlike atoms within 2.94 Å. An atom is disturbed if its neighbours lie, as a root mean square, over a tenth of the shortest bond from their places in either grain.", "lattice_constants_A": [5.111, 3.345, 5.569], "energy_J_m2": 0.279, "excess_volume_A3_per_A2": 0.04, "repeat's_area_A2": 33.2, "the_boundary's_plane_is": "a glide plane", "disturbed_atoms_per_nm2": 12.0, "net_bonds_missing_per_nm2": 0.0, "shortest_distances_A": {"bicrystal": {"Ni–Ni": 2.6, "Ni–Si": 2.22, "Si–Si": 2.59}, "bulk": {"Ni–Ni": 2.64, "Ni–Si": 2.26, "Si–Si": 2.65}}}, "structure_at_3.01_guests_per_nm2": {"guest's_place_among_the_atoms_between_counted_from_0": 24, "repeat_in_the_plane_A": [[5.111, 0.0, 0.0], [0.0, 6.4961, 0.0]], "lower_crystal": {"fills_the_heights_below_A": 4.318, "vectors_A": [[5.111, 0.0, 0.0], [0.0, 6.4961, 0.0], [0.0, 1.7221, 2.8673]], "atoms_A": [["Ni", 3.865, 1.192, 8.444], ["Ni", 6.342, 4.44, 8.444], ["Ni", 8.898, 3.856, 8.794], ["Ni", 6.421, 0.608, 8.794], ["Si", 4.74, 4.083, 6.707], ["Si", 5.468, 2.557, 9.575], ["Si", 8.023, 0.965, 10.53], ["Si", 7.295, 2.491, 7.663]]}, "atoms_between_A": [["Si", 2.913, 4.0, 4.798], ["Si", 2.186, 0.753, 4.798], ["Ni", 3.865, 5.943, 5.576], ["Ni", 1.232, 2.701, 5.571], ["Ni", 3.787, 2.12, 5.922], ["Ni", 1.31, 5.364, 5.922], ["Si", 0.354, 0.818, 6.707], ["Si", 4.75, 4.059, 6.718], ["Si", 2.18, 2.467, 7.66], ["Si", 2.908, 5.714, 7.662], ["Ni", 3.862, 1.17, 8.447], ["Ni", 1.24, 4.408, 8.466], ["Ni", 1.316, 0.593, 8.776], ["Ni", 3.786, 3.814, 8.798], ["Si", 4.721, 5.777, 9.508], ["Si", 0.349, 2.514, 9.598], ["Si", 2.19, 4.093, 10.57], ["Si", 2.932, 0.887, 10.573], ["Ni", 1.194, 6.048, 11.18], ["Ni", 3.9, 2.845, 11.405], ["Ni", 3.794, 5.458, 11.573], ["Ni", 1.329, 2.187, 11.661], ["Si", 0.435, 4.245, 12.474], ["Si", 4.708, 0.896, 12.487], ["Ti", 2.156, -0.021, 13.365], ["Si", 2.855, 2.837, 13.505], ["Ni", 3.983, 4.862, 14.178], ["Ni", 1.429, 4.353, 14.551], ["Ni", 4.022, 1.075, 14.653], ["Ni", 1.479, 1.744, 15.01], ["Si", 4.847, 3.137, 15.477], ["Si", 0.508, 6.225, 15.528], ["Si", 2.645, 4.997, 16.293], ["Si", 3.103, 1.757, 16.612], ["Ni", 1.425, 3.14, 17.207], ["Ni", 4.101, 6.328, 17.325], ["Ni", 1.514, 0.383, 17.559], ["Ni", 4.001, 3.65, 17.624], ["Si", 0.586, 4.964, 18.371], ["Si", 5.017, 1.742, 18.403], ["Si", 2.384, 3.371, 19.316], ["Si", 3.096, 0.133, 19.349], ["Ni", 4.073, 4.681, 20.111], ["Ni", 1.443, 1.434, 20.154], ["Ni", 1.519, 5.257, 20.476], ["Ni", 4.0, 2.021, 20.477], ["Si", 4.95, 0.068, 21.244], ["Si", 0.566, 3.323, 21.249], ["Si", 2.398, 1.694, 22.224], ["Si", 3.127, 4.938, 22.202], ["Ni", 1.446, 6.236, 22.996], ["Ni", 4.08, 2.997, 22.992], ["Ni", 1.522, 3.583, 23.334], ["Ni", 4.002, 0.33, 23.329], ["Si", 4.95, 4.882, 24.118], ["Si", 0.57, 1.634, 24.118]], "upper_crystal": {"fills_the_heights_above_A": 24.597, "vectors_A": [[-5.111, 0.0, 0.0], [0.0, -6.4961, 0.0], [0.0, -1.7221, 2.8673]], "atoms_A": [["Ni", 6.557, 6.271, 22.988], ["Ni", 4.08, 3.023, 22.988], ["Ni", 1.524, 3.607, 23.338], ["Ni", 4.001, 6.855, 23.338], ["Si", 5.682, 3.381, 21.252], ["Si", 4.954, 4.907, 24.119], ["Si", 2.399, 6.498, 25.074], ["Si", 3.127, 4.972, 22.207]]}}, "notes_on_the_results": {"doubts": ["In r²SCAN the guest hardly binds to this boundary, if at all, so it wouldn't gather there. Its site lies 1.1 Å from the plane."]}, "run_times": ["r²SCAN relaxation between two leads, in our DFT code (96 atoms): 15 s on one H200.", "r²SCAN relaxation of a bicrystal and its third vector, in our DFT code, 4 runs (80 to 160 atoms): 22 to 252 s each on 32 vCPUs (AMD EPYC).", "r²SCAN relaxation between two leads, in our DFT code, 2 runs (96 to 192 atoms): 118 to 647 s each on 32 vCPUs (Intel Xeon).", "r²SCAN transmission in our DFT code, 3 runs (140 to 280 atoms): 1,315 to 3,090 s each on 32 vCPUs (AMD EPYC, Intel Xeon).", "PBEsol transmission in our DFT code, 3 runs (140 to 280 atoms): 1,301 to 5,295 s each on 32 vCPUs (AMD EPYC, AMD EPYC 9755, Intel Xeon).", "LAK transmission in our DFT code, in which at least one calculation stopped for want of memory (280 atoms): 766 s on 32 vCPUs (AMD EPYC).", "LAK transmission in our DFT code, 2 runs (140 to 280 atoms): 76 to 317 s each on one H100.", "LAK transmission in our DFT code (140 atoms): 2,632 s on 32 vCPUs (Intel Xeon)."]}